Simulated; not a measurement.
{"formula": "BaPbHgO2Br2", "space_group": "Cm", "property": "spin–orbit splittings at the band edges", "method": {"name": "r²SCAN with spin–orbit coupling", "program": "dft", "known_error": "In our tests on 11 semiconductors with no atom heavier than tellurium, r²SCAN's split-off energies were typically 5% under the measured ones (in Carrier and Wei, arXiv:cond-mat/0403409), while its gaps are usually too narrow, and its spin splittings have had only one test against measurement (Sakano et al., arXiv:1205.3005)."}, "notes": ["The bands, and so the gap, were made self-consistent with spin–orbit coupling, with no atom moved.", "Coordinates of k are in the reciprocal axes of the conventional cell.", "The remaining notes are on the crystal's structure and ground state.", "The gap in r²SCAN+rVV10 is typically 20 to 30% too narrow, by our tests.", "With spin–orbit coupling a gap in r²SCAN+rVV10 is usually too narrow, so it needn't be nearer the real one than the gap without."], "values": {"r²SCAN_gap_without_the_coupling_eV": 3.15, "r²SCAN_gap_with_the_coupling_eV": 2.88, "valence_top_at": "near k = (1.04, 0.09, −0.17)", "conduction_bottom_at": "near k = (0, 0.3, 0)", "valence_spin_splitting_meV": 55, "valence_spin_splitting_coefficient_α_eV_Å": 0.21, "conduction_spin_splitting_meV": 660}, "structure": {"cell": {"a": 11.955, "b": 4.117, "c": 8.269, "beta": 122.51}, "sites": [["Ba", "2a", 0, 0, 0], ["Pb", "2a", 0.3731, 0, 0.5222], ["Hg", "2a", 0.1763, 0, 0.7279], ["O", "2a", 0.3649, 0, 0.7928], ["O", "2a", 0.9885, 0, 0.666], ["Br", "2a", 0.6021, 0, 0.3809], ["Br", "2a", 0.7495, 0, 0.0779]], "relaxed_in": "r²SCAN+rVV10", "starting_structure": "a calculated one from the Open Quantum Materials Database"}, "ground_state": {"method": "r²SCAN+rVV10", "program": "dft", "energy_above_hull_meV_per_atom": 0, "magnetic_order": "none"}, "notes_on_the_results": {"notes": ["Without the coupling, neither edge is a threefold level that lies clear of the other bands, so no split-off energy is given.", "Spins at the valence edge: the band's two branches lie 55 meV apart. The edge lies 0.197 Å⁻¹ from the zone-boundary point k = (1, 0, 0), where time reversal makes them meet, and 26 meV higher than the band there. Near that point they part by 2αk, with a linear coefficient α of 0.21 eV Å along [0 1 0], 0.13 roughly along [0 0 1], and next to nothing at right angles to both. The spins mix Rashba's pattern with Dresselhaus's. Their component along any one axis makes up at most 72% of their squared length, with each direction of k weighted by its splitting squared. Rashba's pattern makes up 72% of the spins' squared length, with the same weights.", "Spins at the conduction edge: the band's two branches lie 662 meV apart, with their spins along [1 0 −3]. The edge is a valley away from the k-points at which time reversal makes them meet, so it has no linear coefficient. Of such points the band comes nearest to the edge at the zone-boundary point k = (0, 0, 0.5), 66 meV higher, near which its branches part by 2αk, with α of 0.83 eV Å along [0 1 0], 0.50 along [1 0 0], and next to nothing at right angles to both."]}, "run_times": {"this_property": ["r²SCAN single point, 2 runs (7 atoms): 11 s (60 k-points) and 22 s (240 k-points) on 4 vCPUs (Intel Xeon).", "r²SCAN single point with band energies, 2 runs (7 atoms, 60 k-points): 23 s (bands at 49 k-points) and 36 s (bands at 107 k-points) on 4 vCPUs (Intel Xeon).", "r²SCAN+SOC single point with band energies (7 atoms, 60 k-points, with a search for the band edges over many further k-points): 15 s on 16 vCPUs (AMD EPYC).", "Together these used 10 vCPU-minutes."]}}